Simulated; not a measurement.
{"formula": "Mo2FePt", "space_group": "Pmmm", "property": "magnetic ordering temperature, exchange couplings and magnons", "method": {"name": "r²SCAN linear response, with a classical Monte Carlo", "program": "The DFT code and UppASD 6.0.2"}, "notes": ["The spins are turned slightly, with all the electrons free to relax, and the energy is mapped on E = −Σ J e·e over pairs of unit vectors, so a positive J favours parallel spins.", "The Curie–Weiss temperature is much rougher than an ordering temperature, and can have the wrong sign where couplings compete.", "A coupling's neighbours are the number of such pairs that an atom of its first site has, on average.", "The values leave out spin–orbit coupling.", "The remaining notes are on the crystal's structure and ground state.", "r²SCAN puts the magnetic metals Cr, Fe and Co too low in energy beside many of their compounds, so one that has been made can seem unstable, most of all where that element is among its competing phases.", "r²SCAN can give a metal moments that are too large, or that the real one lacks, and can choose the wrong order."], "caution": "Some of these results are doubtful; see the notes after them.", "structure": {"cell": {"a": 2.699, "b": 3.942, "c": 5.426}, "sites": [["Mo", "2q", 0, 0, 0.232], ["Fe", "1f", 0.5, 0.5, 0], ["Pt", "1h", 0.5, 0.5, 0.5]], "relaxed_in": "r²SCAN", "starting_structure": "a calculated one from the Alexandria database"}, "values": {"neel_temperature_K": 274, "mean_field_temperature_K": 391, "curie_weiss_temperature_K": -462, "model_keeps_the_order": true, "magnon_bandwidth_meV": 167, "fastest_magnon_speed_km_per_s": 58, "mean_spins_with_what_they_induce_μB": {"Fe": 1.72}, "chief_couplings": [{"pair": "Fe–Fe", "distance_Å": 2.7, "neighbours": 2, "spins": "parallel", "J_meV": -5.9}, {"pair": "Fe–Fe", "distance_Å": 3.94, "neighbours": 2, "spins": "opposed", "J_meV": -28.0}, {"pair": "Fe–Fe", "distance_Å": 4.78, "neighbours": 4, "spins": "opposed", "J_meV": -9.4}, {"pair": "Fe–Fe", "distance_Å": 5.4, "neighbours": 2, "spins": "parallel", "J_meV": -6.3}, {"pair": "Fe–Fe", "distance_Å": 5.43, "neighbours": 2, "spins": "opposed", "J_meV": -10.3}, {"pair": "Fe–Fe", "distance_Å": 8.1, "neighbours": 2, "spins": "parallel", "J_meV": 9.1}]}, "ground_state": {"method": "r²SCAN", "program": "dft", "energy_above_hull_meV_per_atom": 140, "magnetic_order": "antiferromagnetic"}, "notes_on_the_results": {"notes": ["In this calculation it is a metal.", "All of one atom's couplings add up to: Fe +101 meV. In such a sum each counts as positive where it favours this order. The model fades them out between 12 and 24 Å, and each sum is of the faded ones, though the chief couplings are given whole. In the model, parallel spins lie 110 meV per spin above this order, with the structure held.", "In the model this order is stable against every small turn, so no spiral, canting or other order lies lower.", "Couplings that oppose this order cancel 44% of those that favour it. The Monte Carlo's figure is sensitive to errors in that share.", "The magnons are from linear spin-wave theory without anisotropy. The higher magnons would be broadened by the electrons' spin flips.", "The response is on a k-mesh of 900 points, with a smearing of 0.1 eV.", "A metal's distant couplings converge slowly. In our test on 142 metals of up to 16 atoms, by the force theorem, a k-mesh 1.5 times as fine, with the couplings faded out by 36 Å, changed the mean-field temperature by a median 1%. It changed those stiffnesses and magnon speeds that we would give as values by a median 3%, and one in ten by over 14%, and it reversed the order's stability against small turns in 9 of the metals."]}, "run_times": {"this_property": ["r²SCAN single point (8 atoms, 128 k-points, spin-polarised, light settings): 14 s on 4 vCPUs (Intel Xeon).", "r²SCAN single point with exchange couplings (8 atoms, 900 k-points, spin-polarised): 12 min on 16 vCPUs (Intel Xeon).", "UppASD, classical Heisenberg Monte Carlo temperature scan with the model's ground state and spin waves (2 spins and 1,000 couplings per cell, supercells of some thousands of spins): 7.6 min on 2 vCPUs (AMD EPYC).", "Together these used 3.4 vCPU-hours."]}}